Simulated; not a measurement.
{"material": "Cu₆Sn₅ with Ni on 4 of 12 Cu sites and Al on 5 of 10 Sn sites", "family": "alloyed compounds of solder joints and wire bonds", "design": {"compound": "Cu6Sn5", "pad_additive": "Ni", "pad_percent": 30, "solder_additive": "Al", "solder_percent": 50}, "formula": "Cu8Ni4Sn5Al5", "started_from": "a measured structure of the plain compound (Larsson et al., Acta Crystallographica B, 1994; Crystallography Open Database 2101211)", "space_group_of_that_start": "C2/c", "method": "r²SCAN, at 0 K, with the cell and atoms relaxed and without spin–orbit coupling", "check_against_measurements": {"summary": "For plain compounds the change of volume passed its check against diffraction, where differences between two missed by 1.6 percentage points (root mean square, 106 crystals), or 2.1 for those of Fe and Co (19). So did an additive's effect on it in alloys without Fe or Co, missing by 0.8 in 10 series. The heat was compared with calorimetry on 52 crystals, and on 11 additions, whose effects it missed by 3.7 kJ for each mole of atoms, against a bar of 2.5, and the energy above rivals is unchecked.", "properties": {"change of volume": {"bar": "missed, with an error in an additive's effect of 1.01 percentage points in alloys with Fe or Co, the only ones that missed, against a bar of 1 and 1.7 for predicting no change", "least_change_taken_as_resolved": "2.2 percentage points"}, "heat of reaction": {"bar": "missed, with an error in a change of 11 kJ for each mole of atoms, against a bar of 8 and 27 for predicting no change", "least_change_taken_as_resolved": "11.1 kJ/mol of atoms"}}}, "warnings": "The compound is in the lowest of the ordered structures that were tried, which isn't always the one that is known, and it may form only when hot or under pressure. Most measured compounds of Cu, Ni, Fe and Co give out more heat than is calculated, so a positive heat needn't mean that one doesn't form. The rivals are the elements and a list of binary compounds, calculated in the same way, with no solid solutions or ternary compounds. Phonons aren't tested.", "volume_change_on_forming_from_the_solid_elements_percent": -2.69, "heat_of_formation_kJ_per_mole_of_atoms": -18.55, "energy_above_its_rivals_kJ_per_mole_of_atoms": 11.0, "rivals_lowest_mixture_by_shares_of_the_atoms": {"Cu3Al": 0.182, "CuSn": 0.455, "NiAl": 0.364}, "largest_move_of_an_atom_on_relaxing_angstrom": 0.29, "largest_strain_of_the_cells_shape_percent": 3.1, "passes_the_test_of_stability": false, "test_of_stability": "On relaxing, no atom moves by over 0.6 Å and the cell's shape strains by at most 12%. The crystal also lies at most 5 kJ for each mole of atoms above its rivals, or, if the compound without additives already lies above its own rivals, at most 5 kJ more than that.", "volume_cubic_angstrom_per_atom": 15.524, "density_g_per_cm3": 7.155, "structure_before_relaxing": {"cell_angstrom": [[6.3269, 0.0, 0.0], [2.4843, 5.8188, 0.0], [1.2034, 0.7947, 9.3047]], "symbols": ["Cu", "Cu", "Ni", "Ni", "Cu", "Cu", "Ni", "Ni", "Cu", "Cu", "Cu", "Cu", "Al", "Al", "Al", "Al", "Al", "Sn", "Sn", "Sn", "Sn", "Sn"], "fractional_positions": [[0.0, 0.0, 0.0], [-0.0, -0.0, 0.5], [0.1667, 0.8333, 0.25], [0.8333, 0.1667, 0.75], [0.3862, 0.4138, 0.2], [0.6138, 0.5862, 0.8], [0.5862, 0.6138, 0.3], [0.4138, 0.3862, 0.7], [0.811, 0.7972, 0.8917], [0.189, 0.2028, 0.1083], [0.2028, 0.189, 0.6083], [0.7972, 0.811, 0.3917], [0.8057, 0.1943, 0.25], [0.1943, 0.8057, 0.75], [0.2389, 0.5445, 0.4666], [0.7611, 0.4555, 0.5334], [0.4555, 0.7611, 0.0334], [0.5445, 0.2389, 0.9666], [0.9551, 0.6217, 0.1442], [0.0449, 0.3783, 0.8558], [0.3783, 0.0449, 0.3558], [0.6217, 0.9551, 0.6442]]}, "structure_after_relaxing": {"cell_angstrom": [[6.3986, 0.1349, 0.0094], [2.637, 5.7607, 0.0576], [1.2467, 0.8908, 9.3659]], "symbols": ["Cu", "Cu", "Ni", "Ni", "Cu", "Cu", "Ni", "Ni", "Cu", "Cu", "Cu", "Cu", "Al", "Al", "Al", "Al", "Al", "Sn", "Sn", "Sn", "Sn", "Sn"], "fractional_positions": [[0.01745, -0.01454, -0.00492], [-0.00056, 0.001, 0.49925], [0.15599, 0.83646, 0.25001], [0.84675, 0.16255, 0.74405], [0.39587, 0.40553, 0.20701], [0.59451, 0.60535, 0.80101], [0.59531, 0.59616, 0.30299], [0.40427, 0.40729, 0.69438], [0.79116, 0.81177, 0.89891], [0.20046, 0.18131, 0.10338], [0.17125, 0.22954, 0.59053], [0.82871, 0.77401, 0.40665], [0.81541, 0.19552, 0.25595], [0.18423, 0.8054, 0.74382], [0.27337, 0.55547, 0.46042], [0.72512, 0.45206, 0.5392], [0.45962, 0.74482, 0.0519], [0.54598, 0.25178, 0.9589], [0.94371, 0.62587, 0.15258], [0.05274, 0.37338, 0.84534], [0.37906, 0.03082, 0.35495], [0.61959, 0.96847, 0.64369]]}, "additives_sites": "One ordered arrangement, the lowest that the learned potential PET-MAD found on relaxing candidates. It also gave the starting volume.", "run_times": ["search of arrangements with the learned potential PET-MAD (22 atoms): 100 s on 16 vCPUs (Intel Xeon).", "r²SCAN relaxation of the cell, 2 runs (22 atoms): 1,100 to 2,037 s each on 16 vCPUs (AMD EPYC, Intel Xeon).", "r²SCAN bands in the DFT code (22 atoms): 231 s on 16 vCPUs (Intel Xeon)."]}